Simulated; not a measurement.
{"formula": "RbSbTeO6", "space_group": "P312", "property": "band gap", "method": {"name": "HSE06, without phonons or spin–orbit coupling, but for the values that name the coupling", "program": "dft", "known_error": "In our tests on crystals other than halides to which it gave 4 to 6 eV, HSE06 missed 14 measured band gaps by 0.4 eV on average, nearly always too narrow, and 28 edges of absorption by as much, either way."}, "notes": ["HSE06's band edges were sought on its k-mesh, at points where the ground state's bands lie at or near their edges, and where its own levels pointed to a narrower gap. So a place that symmetry doesn't fix is usually taken from those bands, and is only rough.", "The change that spin–orbit coupling makes to the gap is from HSE06 made self-consistent with it.", "Coordinates of k are in the reciprocal axes of the conventional cell."], "values": {"band_gap_eV": 4.57, "gap_type": "indirect", "valence_top_at": "near k = (0.34, 0.31, 0.39)", "conduction_bottom_at": "Γ", "least_direct_gap_eV": 4.73, "least_direct_gap_at": "Γ", "band_gap_with_spin_orbit_eV": 4.58, "least_direct_gap_with_spin_orbit_eV": 4.73}, "structure": {"cell": {"a": 5.255, "c": 6.38}, "sites": [["Rb", "1a", 0, 0, 0], ["Sb", "1d", "1/3", "2/3", 0.5], ["Te", "1f", "2/3", "1/3", 0.5], ["O", "6l", 0.3887, 0.0083, 0.6728]], "relaxed_in": "r²SCAN", "starting_structure": "a calculated one from the Alexandria database"}, "ground_state": {"method": "r²SCAN", "program": "dft", "energy_above_hull_meV_per_atom": 24, "band_gap_eV": 3.5, "band_gap_with_spin_orbit_eV": 3.51, "magnetic_order": "none"}, "notes_on_the_results": {"notes": ["The remaining notes are on the crystal's structure and ground state.", "The crystal lies 24 meV per atom above another structure of this formula, one from our own calculations in space group Imma."]}, "run_times": {"this_property": ["HSE06 single point with band energies, 2 runs (9 atoms): 11 s (24 k-points, bands at 1 k-point) and 16 s (48 k-points, bands at 3 k-points) on 16 vCPUs (AMD EPYC).", "HSE06+SOC single point with band energies (9 atoms, 24 k-points, bands at 1 k-point): 44 s on 16 vCPUs (AMD EPYC).", "Together these used 19 vCPU-minutes."]}}